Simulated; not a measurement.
{"formula": "Ru2FeSi", "space_group": "P4/mmm", "property": "Bader charges", "method": {"name": "r²SCAN, with Bader's analysis of the density", "program": "our DFT code", "known_error": "In our tests on over 100 crystals, our DFT code's and VASP's mean charges of an element differed by 0.01 e in the median, and by about 0.3 e at most, in perchlorates, where our DFT code's match a calculation with all the electrons."}, "notes": ["A Bader charge is not an oxidation state: in a salt it's usually smaller, and in an alloy it also counts how the atoms share the space.", "Our own script averages the atoms' charges, and gives any maximum of the density on a bond between two like atoms of a non-metal or metalloid to those atoms.", "Electrons between the atoms, as in an electride, count as an atom's unless the density has a maximum there.", "The remaining notes are on the crystal's structure and ground state.", "r²SCAN puts the magnetic metals Cr, Fe and Co too low in energy beside many of their compounds, so one that has been made can seem unstable, most of all where that element is among its competing phases.", "r²SCAN can give a metal moments that are too large, or that the real one lacks, and can choose the wrong order."], "values": {"mean_charges_e": {"Ru": -0.69, "Fe": 0.61, "Si": 0.77}, "mean_basin_volumes_Å3": {"Ru": 15.6, "Fe": 10.1, "Si": 9.6}}, "structure": {"cell": {"a": 2.947, "c": 5.865}, "sites": [["Ru", "2g", 0, 0, 0.2628], ["Fe", "1c", 0.5, 0.5, 0], ["Si", "1d", 0.5, 0.5, 0.5]], "relaxed_in": "r²SCAN", "starting_structure": "a calculated one from the Open Quantum Materials Database"}, "ground_state": {"method": "r²SCAN", "program": "our DFT code", "energy_above_hull_meV_per_atom": 71, "magnetic_order": "antiferromagnetic"}, "notes_on_the_results": {"notes": ["The remaining notes are on the crystal's structure and ground state.", "The crystal lies 71 meV per atom above another structure of this formula, one from the Materials Project in space group Fm-3m."]}, "run_times": {"this_property": ["Our DFT code, r²SCAN single point with Bader charges (8 atoms, 864 k-points, spin-polarised): 80 s on 4 vCPUs (Intel Xeon)."]}}